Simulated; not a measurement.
{"formula": "Y3ZnN", "space_group": "Pnma", "property": "plasma frequency and Fermi velocity", "method": {"name": "r²SCAN", "program": "The DFT code and BoltzTraP2 26.3.1", "known_error": "In our tests on 28 metals, its plasma frequencies missed the measured ones by 13% in the median and were mostly too high, most of all in the magnets Fe and FeSn, at 1.7 and 2.6 times the measured."}, "notes": ["BoltzTraP2 interpolated the bands from 1547 irreducible k-points. The sums over the Fermi surface are at 300 K, without spin–orbit coupling. The plasma frequency is Drude's, unscreened. All electrons are taken to have one mean free path λ, which isn't calculated. Correlations that make electrons heavier are left out."], "caution": "Some of these results are doubtful; see the notes after them.", "structure": {"cell": {"a": 6.754, "b": 9.478, "c": 6.641}, "sites": [["Y", "4c", 0.0068, 0.25, 0.0819], ["Y", "8d", 0.2365, 0.041, 0.7358], ["Zn", "4c", 0.4854, 0.25, 0.9876], ["N", "4a", 0, 0, 0]], "relaxed_in": "r²SCAN", "starting_structure": "a calculated one from the Alexandria database"}, "values": {"plasma_frequency_eV": 1.12, "rms_fermi_velocity_1e5_m_per_s": 3.15, "resistivity_times_mean_free_path_1e-16_ohm_m2": 131, "lowest_plasma_frequency_eV": 0.94, "highest_plasma_frequency_eV": 1.3, "resistivity_times_mean_free_path_along_best_axis_1e-16_ohm_m2": 98.9, "resistivity_times_mean_free_path_along_worst_axis_1e-16_ohm_m2": 174}, "ground_state": {"method": "r²SCAN", "program": "dft", "energy_above_hull_meV_per_atom": 0, "magnetic_order": "none"}, "notes_on_the_results": {"notes": ["The plasma frequency is 1.30 eV along c, 1.10 along a and 0.94 along b, with a root mean square of 1.12.", "The resistivity times λ is 98.9 × 10⁻¹⁶ Ω m² along c, 142 along a and 174 along b, with a harmonic mean of 131.", "In this method it has few carriers, whose number rests on a slight overlap of the bands, so these figures are only rough.", "The remaining notes are on the crystal's structure and ground state.", "The ground state's bands, in r²SCAN, touch or overlap only slightly, and that functional can close a real gap."]}, "run_times": {"this_property": ["r²SCAN single point with band energies, 10 runs (20 atoms, 120 k-points): from 13 s (bands at 45 k-points) to 66 s (bands at 774 k-points) on 16 vCPUs (AMD EPYC), summing to 6.2 min.", "BoltzTraP2, band interpolation and Boltzmann transport, 5 runs (20 atoms, 8 bands): from 2 s (45 irreducible k-points) to 11 s (1,547 irreducible k-points) on 4 vCPUs (AMD EPYC), summing to 20 s.", "Together these used 1.7 vCPU-hours."]}}